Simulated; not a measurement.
{"film": "amorphous In–Ga–Zn oxide (In:Ga:Zn = 1:1:2)", "defect": "an oxygen vacancy", "method": "Plane-wave PAW DFT in VASP 6.6.1, with the potentials In_d, Ga_d_GW, Zn, O and H, at 450 eV, in a periodic amorphous cell of about 72 metal atoms, made self-consistent at the one k-point (¼, ¼, ¼). Each run begins with a rough one in PBEsol, which in a charged cell gives a BRMIX warning, as it starts from neutral atoms. Every run is a single point at a structure that r²SCAN relaxed in our DFT code, in a cell that a learned potential had quenched. A defect's structure is a minimum from a search about one site. It needn't be the lowest there, nor its charge the stable one. The cell has one defect for about 100 O, and a uniform background cancels any charge. Its O are matched to the perfect film's by the least movement, which also names any vacant site, and a distance from the defect is from the nearest of that site and its H. r²SCAN and LAK are meta-GGAs, and HSE06 is a screened hybrid. A quadrupole coupling, as NMR sees it, is C_Q = eQV_zz/h, where V_zz is the largest principal value in size of the electric field gradient at the nucleus, with the atoms at rest and no spin. η is that tensor's asymmetry, from 0 to 1, and near 1 the sign of C_Q means little. Q is 2.85783 for ²H, −25.58 for ¹⁷O, 772 for ¹¹⁵In, 107 for ⁷¹Ga and 122 for ⁶⁷Zn, in mb (Pyykkö, Mol. Phys. 116, 1328, 2018), the last good to 8%. The cores are frozen, so their polarisation is left out. The atoms described are any H, any hydroxyl's O, the nearest metal to any H on metal and, where electrons are trapped, the nearby metal or pair of metals whose spheres gain most s electrons in r²SCAN. Beside an H, those must also match the metals that hold the electrons in our DFT code. If that leaves no O or no metal, the most changed one is added, which is that within 4 Å whose 1s level the defect moves most, up or down. In, Ga and Zn count as bonded to O within 2.65, 2.35 and 2.5 Å, and to H within 2.45, 2.2 and 2.25, and H to O within 1.3.", "film's_making": "The film is modelled by 8 cubic, periodic and stoichiometric cells of 162 atoms, with no surface and no hydrogen of their own. A learned potential cooled each from a melt, at 30 K/ps from 1,900 to 700 K, at no pressure. Most compositions were cooled more slowly, but those like this one then tend to crystallise. r²SCAN relaxed the cells to zero pressure, though a cube keeps a shear stress of about 1 GPa, and aged them: it put a vacancy (neutral, and +2) or a proton at each O, or a hydride beside each metal atom, relaxed, undid that and relaxed again, and kept any form that was over 0.04 eV lower with no O–O or metal–metal bond. A wider search can still find lower ones. A sputtered or ALD film isn't made so, and its structure may differ.", "known_errors": "Against PySCF's r²SCAN with all electrons in 11 small molecules, the gradients at In, Ga and Zn were on average 10 to 12% too small with the usual potentials, and 2 to 4% with semicore ones, which free the next s and p shells. With either they were about 4% too small at O, and 3% too large at H. In four cells of amorphous InGaZnO₄, semicore potentials raised In's by 10%, Ga's by 9% and Zn's by 4%. No value here is corrected for that. In five defects' cells with the usual potentials, a cutoff of 600 eV or four k-points moved an element's in r²SCAN by under 1% on average. No larger cell was tried, and no second code has repeated a film.", "lab_check": "Against seven measured couplings of Zn, Ga and O in crystalline oxides and hydroxides, r²SCAN's median miss was 20%, which misses our bar of 15%, LAK's 20% and HSE06's 18%. r²SCAN's were 20 to 26% too small at three Ga, 43% at the one Zn, and up to 17% too large at three O. With semicore potentials, which we tried afterwards, its median miss was 18%. We found none at In or H, or in a film.", "series": "Quadrupole couplings: oxygen vacancies in amorphous In–Ga–Zn oxide (In:Ga:Zn = 1:1:2)", "cell": {"name": "cell 2, site 103", "atoms_with_no_defect": "In18 Ga18 Zn36 O90", "side_Å": 12.79, "film's_density_g/cm³": 5.67}, "charge": "0", "metals_about_the_vacant_site_in_the_perfect_film": "InGaZn2", "atoms_within_4_Å_of_the_defect_or_described_below,_by_their_numbers_in_this_cell,_xyz_in_Å": "the vacant site: 0.00 0.00 0.00; Zn 53: -1.24 1.30 0.21; Ga 33: -1.02 -0.60 1.74; In 16: 1.80 1.67 -0.07; Zn 39: 0.85 -0.60 -2.39; O 140: -2.59 0.43 -0.98; Zn 52: 1.83 -1.42 1.76; O 85: 2.48 0.48 1.49; O 73: 2.28 0.54 -1.79; O 86: 0.21 2.83 0.94; O 98: 0.13 -1.80 2.54; O 88: 0.74 2.60 -1.66; O 82: 0.17 -2.33 -2.15; O 150: -2.38 -1.86 1.05; O 104: 2.13 -2.69 0.31; O 120: -2.01 3.02 -0.82; O 109: -1.76 0.22 3.27; Ga 22: 1.10 -3.44 -1.03; O 87: 0.30 0.62 -3.81; In 9: -3.72 -1.17 -0.47", "about_this_form": ["In r²SCAN this form's highest filled level lies 0.3 to 0.7 eV under the conduction edge. "], "nuclei": [{"nucleus": "¹⁷O of atom 73", "is": "the most changed O within 4 Å", "neighbours_(and_how_many_O_each_metal_has)": "Zn at 1.92 Å (4 O), Zn at 1.97 Å (6 O), In at 2.12 Å (5 O), Ga at 2.17 Å (6 O)", "from_the_defect_Å": 2.95, "in_the_perfect_film": "Zn at 1.92 Å (5 O), Ga at 2.06 Å (6 O), Zn at 2.08 Å (4 O), In at 2.12 Å (6 O)", "moved_from_there_Å": 0.05, "in_the_perfect_film_in_r²SCAN": {"C_Q_MHz": -2.0, "η": 0.41}, "C_Q_MHz": {"r²SCAN": 2.87, "LAK": 2.72, "HSE06": 2.95}, "η": {"r²SCAN": 0.22, "LAK": 0.11, "HSE06": 0.31}}, {"nucleus": "⁶⁷Zn of atom 53", "is": "a metal with a share of the trapped electrons", "neighbours": "O at 2.01, 2.15 and 2.22 Å; nearest metal Ga at 2.45 Å", "from_the_defect_Å": 1.81, "in_the_perfect_film": "O at 2.03, 2.06, 2.07, 2.09 and 2.09 Å; nearest metal Ga at 2.69 Å", "moved_from_there_Å": 0.28, "s_electrons_gained_in_r²SCAN": 0.11, "in_the_perfect_film_in_r²SCAN": {"C_Q_MHz": 18.0, "η": 0.29}, "C_Q_MHz": {"r²SCAN": 39.1, "LAK": 40.1, "HSE06": 40.0}, "η": {"r²SCAN": 0.29, "LAK": 0.3, "HSE06": 0.31}}, {"nucleus": "⁷¹Ga of atom 33", "is": "a metal with a share of the trapped electrons", "neighbours": "O at 1.84, 1.89 and 1.98 Å; nearest metal Zn at 2.45 Å", "from_the_defect_Å": 2.1, "in_the_perfect_film": "O at 1.80, 1.84, 1.88 and 1.89 Å; nearest metal Zn at 2.69 Å", "moved_from_there_Å": 0.49, "s_electrons_gained_in_r²SCAN": 0.11, "in_the_perfect_film_in_r²SCAN": {"C_Q_MHz": -14.1, "η": 0.23}, "C_Q_MHz": {"r²SCAN": -22.1, "LAK": -23.2, "HSE06": -23.6}, "η": {"r²SCAN": 0.76, "LAK": 0.72, "HSE06": 0.73}}], "other_atoms_within_4_Å": {"columns": "the atom (and its neighbours), its distance from the defect in Å, C_Q in MHz in the perfect film in r²SCAN, the same here in r²SCAN, LAK and HSE06, and η here in r²SCAN", "rows": ["In 16 (5 O, was 6 O) 2.45 135 238 236 251 0.84", "Zn 39 (4 O) 2.61 23.9 40.9 41.6 41.7 0.63", "O 140 (InGaZn) 2.81 4.68 4.24 3.85 4.42 0.38", "Zn 52 (4 O) 2.91 21.2 24.0 24.4 24.4 0.21", "O 85 (InGaZn2) 2.93 -2.31 -3.37 -3.14 -3.62 0.84", "O 86 (In2GaZn) 2.99 -3.05 -2.74 -2.60 -2.86 0.56", "O 98 (GaZn2) 3.11 4.40 4.38 3.95 4.61 0.80", "O 88 (In2Ga) 3.17 3.55 3.64 3.32 3.91 0.62", "O 82 (InGaZn) 3.18 4.74 4.43 4.20 4.52 0.42", "O 150 (InGa2) 3.20 4.11 4.45 4.08 4.67 0.07", "O 104 (Ga2Zn) 3.44 4.94 4.85 4.44 5.10 0.29", "O 120 (In2GaZn) 3.72 -2.52 -2.61 -2.45 -2.74 0.95", "O 109 (Ga2Zn) 3.72 -4.53 4.35 4.09 4.61 0.43", "Ga 22 (4 O) 3.76 -12.4 -12.0 -11.9 -12.6 0.72", "O 87 (InGaZn2) 3.87 2.65 -1.95 -1.73 -2.08 0.84", "In 9 (5 O) 3.93 309 -250 -248 -259 0.80"]}, "run_times": ["r²SCAN ground state, with core levels and field gradients, in VASP, 2 runs (161 to 162 atoms): 608 to 732 s each on 16 vCPUs (AMD EPYC).", "LAK ground state, with core levels and field gradients, in VASP (161 atoms): 581 s on 16 vCPUs (Intel Xeon).", "HSE06 ground state, with core levels and field gradients, in VASP (161 atoms): 3,990 s on 16 vCPUs (AMD EPYC)."]}